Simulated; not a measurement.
{"material": "amorphous Hf₆₂Sc₃₈ oxide", "nominal_atomic_percent": {"Hf": 22.06, "O": 64.41, "Sc": 13.52}, "how_its_cells_were_made": "The learned potential PET-MAD-S 1.6 cooled 6 melts of about 103 atoms (starting temperature 4300 to 4500 K) at 96 to 290 K/ps, with its pressure corrected to DFT's, to 45% of their starting temperature, and then to 300 K in a few ps. VASP, in r²SCAN+rVV10 without spin, then relaxed each glass's atoms and volume at 0 K. Springs kept the hot anions from pairing. So fast a quench leaves more disorder than a real glass has, and the composition may really crystallise or unmix.", "cell": "Number 5 of 6. One cell's values scatter about the glass's.", "atoms_in_the_cell": {"Hf": 23, "O": 67, "Sc": 14}, "structure": {"method": "A learned potential's quench, last relaxed in r²SCAN+rVV10 by our DFT code.", "cubic_cell_side_angstrom": 10.909, "positions_angstrom": {"Hf": [[8.35, 5.6, 3.4], [6.68, 2.55, 3.71], [1.09, 0.37, 2.61], [7.08, 1.28, 7.49], [6.82, 7.4, 0.61], [9.1, 3.68, 6.82], [5.23, 9.52, 5.57], [8.4, 9.21, 6.67], [1.58, 10.28, 8.55], [10.76, 3.61, 4.02], [2.36, 10.71, 5.43], [2.21, 8.46, 1.39], [4.85, 10.62, 2.15], [4.37, 9.39, 10.06], [7.75, 8.99, 3.27], [4.16, 2.06, 9.78], [2.96, 7.37, 6.09], [9.37, 0.84, 4.9], [10.38, 5.66, 0.8], [6.57, 6.54, 6.48], [10.08, 9.29, 0.34], [0.94, 2.94, 10.62], [0.02, 6.19, 6.85]], "O": [[4.22, 0.3, 5.89], [6.84, 9.58, 1.32], [7.48, 7.86, 7.83], [7.03, 8.26, 5.33], [9.08, 7.4, 3.76], [2.04, 9.12, 7.03], [8.6, 7.99, 10.62], [3.98, 4.31, 2.58], [1.68, 4.03, 3.61], [5.45, 2.16, 8.1], [8.95, 9.78, 4.79], [9.99, 7.96, 6.48], [1.91, 6.4, 7.58], [7.23, 5.69, 10.01], [5.27, 3.1, 5.06], [1.24, 8.05, 3.03], [4.26, 8.85, 1.01], [2.94, 2.99, 8.51], [5.65, 7.9, 9.84], [9.28, 0.39, 0.21], [8.38, 5.8, 1.31], [5.44, 5.89, 0.92], [9.95, 3.68, 0.32], [6.83, 5.59, 4.77], [3.36, 0.14, 9.18], [0.95, 10.05, 0.93], [0.49, 1.69, 9.13], [0.49, 10.37, 4.41], [10.46, 1.62, 3.36], [6.75, 7.26, 2.67], [3.43, 5.92, 9.87], [2.81, 6.52, 1.65], [7.48, 0.23, 9.16], [2.7, 3.31, 5.91], [7.84, 2.28, 5.7], [9.81, 5.0, 5.21], [0.42, 7.51, 0.41], [8.57, 2.49, 8.32], [5.82, 9.83, 3.68], [7.95, 0.93, 3.44], [9.47, 9.41, 2.22], [8.88, 3.55, 3.15], [0.57, 1.79, 1.24], [2.29, 1.29, 3.96], [7.42, 2.27, 0.92], [9.16, 0.2, 7.0], [5.19, 3.77, 10.38], [10.7, 5.42, 2.68], [1.26, 4.95, 10.86], [3.71, 6.26, 4.55], [2.88, 2.73, 0.28], [5.13, 1.58, 2.85], [10.89, 4.21, 7.57], [6.66, 10.44, 6.67], [8.26, 5.46, 7.29], [6.61, 4.3, 2.66], [5.29, 5.24, 7.43], [2.49, 8.66, 9.88], [1.46, 0.68, 6.99], [3.33, 8.98, 4.88], [10.62, 9.87, 9.23], [10.54, 6.48, 8.92], [4.85, 7.83, 6.75], [10.52, 2.46, 5.75], [1.09, 6.81, 5.2], [2.92, 10.29, 2.45], [5.1, 0.36, 0.1]], "Sc": [[1.64, 6.67, 9.6], [5.21, 5.77, 3.12], [1.96, 6.04, 3.4], [8.58, 6.71, 8.98], [9.58, 0.75, 9.05], [9.35, 2.1, 1.59], [10.7, 8.38, 4.38], [6.88, 4.23, 0.61], [3.44, 2.94, 3.98], [5.26, 5.75, 9.4], [3.49, 4.78, 0.69], [7.22, 0.39, 0.2], [1.35, 2.68, 7.24], [4.39, 3.47, 6.89]]}}, "density": {"method": "The volume that VASP's r²SCAN+rVV10 gave after the learned potential's quench.", "known_error": "It was 4% from the measured density (root mean square) in 45 oxide glasses and dense films.", "g_per_cm3": 7.43}, "thermal_conductivity": {"method": "Calculated by the harmonic theory of Allen and Feldman, in r²SCAN+rVV10 without spin, by our plane-wave PAW DFT code. That relaxed the cell's atoms again at its volume, to 0.003 eV/Å, and found its force constants by perturbation theory, at 500 eV and Γ. They were interpolated to 4×4×4 wavevectors, with the long-ranged forces of the Born charges. A mode's diffusivity sums its couplings to the others by the heat flux, and we gave that sum's delta function a Gaussian's standard deviation of 1.1 meV, which is four spacings of the lower half of the modes. The modes have Bose–Einstein statistics, and the structure is frozen at every temperature. Anharmonicity, the long free paths of sound waves, any electrons' heat and a film's interfaces are left out.", "known_error": "It usually reads low, and it failed its check on films. For about 55 bulk oxide glasses at room temperature, it gave a median 0.8 of the measured value, and 0.65 to 1.1 for eight in ten. About a quarter of those were measured as diffusivities, which we multiplied by our own heat capacities. For 19 oxide and nitride films the median was 0.8 too, but that range was 0.5 to 1.6, and it predicted the changes between one laboratory's films no better than assuming none. In–Zn and In–Ga–Zn oxides read 0.45 to 0.75, and no oxide of Hf or Zr could be checked. Other temperatures are nearly unchecked, and the cold values can be much lower still, as Si₃N₄'s was at 100 K.", "at_300_k_w_per_m_k": 0.841, "along_x_y_and_z_at_300_k_w_per_m_k": [0.93, 0.774, 0.82], "by_temperature_w_per_m_k": {"100 K": 0.395, "150 K": 0.56, "200 K": 0.686, "250 K": 0.776, "300 K": 0.841, "400 K": 0.922, "500 K": 0.966, "600 K": 0.993}}, "dielectric_response": {"method": "Perturbation theory in r²SCAN+rVV10 by our DFT code, on a shifted 2×2×2 mesh, with the ions' part from the harmonic modes at Γ. One soft mode can dominate that part in a cell.", "known_error": "These weren't themselves checked against measurements. In 356 oxide cells both constants were a median 2% above those of a method in VASP, whose static constant erred by about 25% against measured oxides. That one was 1.6 to 1.8 times too high for five of nine films with much La or Zr, and only 0.4 to 0.6 of the four highest measured constants, those of Nb₂O₅, SrTa₂O₆, LaLuO₃ and a bismuth borate.", "electronic_dielectric_constant": 4.26, "static_dielectric_constant": 18.4, "mean_born_charges_e": {"Hf": 4.85, "O": -2.46, "Sc": 3.82}}, "notes_on_the_results": {"remarks": ["1 of the 6 melts showed Bragg peaks at first, and ended amorphous only when cooled again, faster."]}, "run_times": ["r²SCAN+rVV10 relaxation, perturbation theory with a field and Allen–Feldman sums in our DFT code (104 atoms): 906 s on 16 vCPUs (AMD EPYC)."]}